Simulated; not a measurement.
{"formula": "MgAg4Ga2", "space_group": "I4/mmm", "property": "optical response and colour of a metal", "method": {"name": "r²SCAN", "program": "dft", "known_error": "In our tests on 21 metals, its reflectance near 633 nm missed the measured one by 4 percentage points in the median, but by 19 to 28 in copper, TiN and AuAl₂, and in an earlier test by 38 in VN."}, "notes": ["The spectrum is that of independent particles, without local fields or spin–orbit coupling. The free electrons' damping isn't calculated, but taken as 0.1 eV. The transitions between bands are smeared by 0.1 eV, and their lifetimes, which would smooth peaks and dips, are left out.", "A reflectance is a flat surface's at normal incidence, and the colour is that of its mirror reflection in daylight. They and ε are means over polarisations. The film is free-standing and has that mean ε, and the sunlight is AM1.5G. The sphere is far smaller than the wavelength, and a value for a range is a mean over photon energy.", "r²SCAN puts the filled d bands of Ag too high, so any transitions from them begin too low, in a true metal by some tenths of an eV.", "The lowest plasmon is taken as the first energy at which ε₁ rises through zero with an ε₂ under 2, or under 5 if that zero is sharp. The strongest peak of energy loss can lie far higher. Over 8 eV ε₁ often grazes zero, so the plasmon can be many eV wide, and another zero could have counted. Its energy hasn't been tested against measurement."], "structure": {"cell": {"a": 6.859, "c": 5.296}, "sites": [["Mg", "2a", 0, 0, 0], ["Ag", "8h", 0.2983, 0.2983, 0], ["Ga", "4d", 0, 0.5, 0.25]], "relaxed_in": "r²SCAN", "starting_structure": "a calculated one from the Alexandria database"}, "values": {"unscreened_plasma_energy_of_free_electrons_eV": 6.58, "least_unscreened_plasma_energy_over_polarisations_eV": 6.07, "polarisation_of_plasmon_and_onset": "across c", "lowest_plasmon_eV": 11.12, "interband_onset_eV": null, "reflectance_percent": {"450 nm": 81, "550 nm": 82, "633 nm": 80, "650 nm": 81}, "permittivity_at_633_nm": {"ε1": -25, "ε2": 18}, "interband_ε2": {"0.5 eV": 109, "0.75 eV": 90, "1 eV": 41, "1.25 eV": 42, "1.5 eV": 37, "2 eV": 17, "3 eV": 4.8, "5 eV": 3.1}, "plasmonic_quality_−ε1/ε2_at_633_nm": 1.4, "colour_CIELAB": {"L*": 92, "a*": -1, "b*": 0, "C*": 2}, "sunlight_absorbed_by_an_opaque_piece_percent": 19, "daylight_through_a_10_nm_film_percent": 21, "width_of_hyperbolic_range_eV": 0.0, "absorption_of_a_small_sphere_in_water_um2_per_um3": {"400 to 700 nm": 11, "700 to 1350 nm": 2.2}, "mean_interband_ε2_from_800_to_2500_nm": 61}, "ground_state": {"method": "r²SCAN", "program": "dft", "energy_above_hull_meV_per_atom": 94, "magnetic_order": "none"}, "notes_on_the_results": {"notes": ["The free electrons' plasma energy is 6.58 eV (6.8 across c and 6.1 along c). The plasmon is given for light polarised across c, where the crystal conducts best. With the transitions between bands, the lowest plasmon lies at 11.12 eV, where that polarisation's ε₁ rises through zero and ε₂, with the free electrons' part, is 1.3.", "Up to 8 eV, the mean ε₂ of the transitions between bands has a local peak of 110 at 0.6 eV. For light polarised across c, the ε₂ of the transitions between bands is already over 1 at 0.3 eV, the lowest energy that is looked at, so no onset is given. A clear window, in which it stays under 1 just above the plasmon, is looked for only where the plasmon lies under 5 eV.", "At 633 nm, depending on the polarisation, it reflects 79% across c and 83% along c, a contrast of 5 points by the unrounded values.", "The absorption of a small sphere of it in water has no strong, clear peak between 0.5 and 5 eV, but rises to 132 μm² per μm³ by 5 eV. The sphere's plasmon needs ε₁ near −3.5 and a small ε₂.", "The remaining notes are on the crystal's structure and ground state.", "The crystal's relaxation began in space group C2/m with 7 atoms in the primitive cell, and ended within 0.03 Å of the higher symmetry of space group I4/mmm."]}, "run_times": {"this_property": ["r²SCAN single point with independent-particle optics (7 atoms, 480 k-points, 38 empty bands, k·p interpolation between the k-points): 25 min on 4 vCPUs (AMD EPYC)."]}}